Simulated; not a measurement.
{"formula": "LiYCu2P2", "space_group": "P-3m1", "property": "Bader charges", "method": {"name": "r²SCAN, with Bader's analysis of the density", "program": "our DFT code", "known_error": "In our tests on over 100 crystals, our DFT code's and VASP's mean charges of an element differed by 0.01 e in the median, and by about 0.3 e at most, in perchlorates, where our DFT code's match a calculation with all the electrons."}, "notes": ["A Bader charge is not an oxidation state: in a salt it's usually smaller, and in an alloy it also counts how the atoms share the space.", "Our own script averages the atoms' charges, and gives any maximum of the density on a bond between two like atoms of a non-metal or metalloid to those atoms.", "Electrons between the atoms, as in an electride, count as an atom's unless the density has a maximum there."], "values": {"mean_charges_e": {"Li": 0.86, "Y": 1.8, "Cu": 0.04, "P": -1.37}, "mean_basin_volumes_Å3": {"Li": 3.1, "Y": 14.6, "Cu": 13.7, "P": 22.4}}, "structure": {"cell": {"a": 3.964, "c": 6.599}, "sites": [["Li", "1a", 0, 0, 0], ["Y", "1b", 0, 0, 0.5], ["Cu", "2d", "1/3", "2/3", 0.1689], ["P", "2d", "1/3", "2/3", 0.7634]], "relaxed_in": "r²SCAN", "starting_structure": "a calculated one from the Materials Project"}, "ground_state": {"method": "r²SCAN", "program": "our DFT code", "energy_above_hull_meV_per_atom": 0, "magnetic_order": "none"}, "run_times": {"this_property": ["Our DFT code, r²SCAN single point with Bader charges (6 atoms, 1,176 k-points): 27 s on 4 vCPUs (Intel Xeon)."]}}